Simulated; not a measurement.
{"formula": "CsAsP2O8", "space_group": "P-3", "property": "orbital make-up of the electronic states", "method": {"name": "r²SCAN, with Löwdin's projections of the states", "program": "our DFT code", "known_error": "In our tests on 61 crystals, our DFT code and VASP agreed within 0.05 eV on a centre and 1 point on a share nine times in ten, but another choice of orbitals often changes a share by 10 to 60% of itself, and typically moves a centre by 0.1 eV, or by 0.3 for an early metal's d and 0.7 for a metal's p."}, "notes": ["Our DFT code projects the states on free atoms' orbitals, made orthogonal by Löwdin's method, and our own script averages over energy, so counts and shares are approximate.", "A shell's centre is the mean energy of the middle 80% of its filled states, over all its element's atoms, and its marks are the means around their 10% and 90% points. Its count includes its share of the bonds, so a formally empty shell has one too.", "What a shell has below the lowest energy that is counted, as in the 2s bands of N, O and F, is left out, so its count can be short.", "Energies are from the valence-band top, and states are counted down to −12 eV, or −17 for Cs 5p and As 4s. A shell may have gaps between its marks, so its centre is a mean and needn't be a level. Weight in a distant band can pull a mark far out, and the centre too.", "The shares of the highest filled and the lowest empty state are means over any states that are degenerate with them. Those within 0.3 eV can differ, since a flatter band nearby can outweigh that state.", "The rest of the states lies in shells that aren't named, such as most elements' outer s, or in no orbital, as between the atoms. Most metals' empty p shells aren't projected on, so their neighbours' counts and shares take in part of that weight.", "The empty d shell of Cs isn't projected on, so the other atoms' shares take in part of that weight.", "These states are calculated without spin–orbit coupling, which would split Cs 5p.", "The remaining notes are on the crystal's structure and ground state.", "The gap in r²SCAN is typically 20 to 30% too narrow, by our tests."], "values": {"filled_shells": {"Cs 5p": {"electrons_per_atom": 6.0, "centre_eV": -5.13, "lower_mark_eV": -5.4, "upper_mark_eV": -3.9}, "As 4s": {"electrons_per_atom": 0.6, "centre_eV": -11.61, "lower_mark_eV": -12.7, "upper_mark_eV": -5.4}, "As 4p": {"electrons_per_atom": 1.2, "centre_eV": -7.87, "lower_mark_eV": -9.5, "upper_mark_eV": -3.7}, "P 3p": {"electrons_per_atom": 1.1, "centre_eV": -5.26, "lower_mark_eV": -8.9, "upper_mark_eV": -1.7}, "O 2p": {"electrons_per_atom": 5.0, "centre_eV": -2.82, "lower_mark_eV": -7.5, "upper_mark_eV": -0.4}}, "shares_within_0.3_eV_of_the_valence_band_top_percent": {"O 2p": 96, "P 3p": 1, "the rest": 3}, "shares_within_0.3_eV_of_the_conduction_band_bottom_percent": {"As 4s": 39, "O 2p": 37, "P 3p": 5, "the rest": 19}, "shares_of_the_highest_filled_state_percent": {"O 2p": 97, "P 3p": 1, "the rest": 2}, "shares_of_the_lowest_empty_state_percent": {"As 4s": 35, "O 2p": 31, "the rest": 34}}, "structure": {"cell": {"a": 4.667, "c": 9.271}, "sites": [["Cs", "1a", 0, 0, 0], ["As", "1b", 0, 0, 0.5], ["P", "2d", "1/3", "2/3", 0.324], ["O", "2d", "1/3", "2/3", 0.1645], ["O", "6g", 0.0451, 0.3341, 0.3844]], "relaxed_in": "r²SCAN", "starting_structure": "a calculated one from the Open Quantum Materials Database"}, "ground_state": {"method": "r²SCAN", "program": "our DFT code", "energy_above_hull_meV_per_atom": 0, "magnetic_order": "none"}, "notes_on_the_results": {"notes": ["The highest energy at which Cs 5p holds most of the states is −4.86 eV, with no empty range between that and the next filled states."]}, "run_times": {"this_property": ["Our DFT code, r²SCAN single point with density of states (12 atoms, 108 k-points, 1,176-point k-mesh for the density of states): 14 s on 16 vCPUs (Intel Xeon)."]}}